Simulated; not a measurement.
{"formula": "Nb3Sb(PO4)6", "space_group": "R3", "property": "effective masses", "method": {"name": "r²SCAN without spin–orbit coupling or phonons, as the bare bands' conductivity masses, averaged over each edge's carriers at 300 K", "program": "The DFT code and BoltzTraP2 26.3.1"}, "notes": ["A carrier's mass is the harmonic mean over directions.", "The distance to the next band is the least at one k-point, among the states within 0.1 eV of the edge.", "A density-of-states mass gives the effective density of states at 300 K, and can lie under the conductivity mass where a band isn't parabolic.", "Spin–orbit coupling on its heavy atoms can change the masses markedly.", "Coordinates of k are in the reciprocal axes of the conventional cell.", "The remaining notes are on the crystal's structure and ground state.", "The gap in r²SCAN is typically 20 to 30% too narrow, by our tests."], "caution": "Some of these results are doubtful; see the notes after them.", "values": {"electron_mass_mₑ": 7.4, "electron_masses_by_direction_mₑ": {"in the ab plane": 6.2, "along c": 12}, "electron_density_of_states_mass_mₑ": 6.2, "effective_density_of_conduction_states_at_300_K_per_cm3": 3.9e+20, "conduction_bottom_at": "zone-boundary point k = (0, 0, 1.5)", "distance_to_the_next_conduction_band_eV": 0.0, "hole_mass_mₑ": 9.8, "hole_masses_by_direction_mₑ": {"in the ab plane": 9.5, "along c": 10}, "hole_density_of_states_mass_mₑ": 11, "effective_density_of_valence_states_at_300_K_per_cm3": 9.1e+20, "valence_top_at": "zone-boundary point k = (0, 0, 1.5)", "distance_to_the_next_valence_band_eV": 1.49}, "structure": {"cell": {"a": 8.743, "c": 22.339}, "sites": [["Nb", "3a", 0, 0, 0], ["Nb", "3a", 0, 0, 0.2188], ["Nb", "3a", 0, 0, 0.4984], ["Sb", "3a", 0, 0, 0.7199], ["P", "9b", 0.0005, 0.2842, 0.608], ["P", "9b", 0.024, 0.7451, 0.1081], ["O", "9b", 0.0195, 0.1949, 0.5511], ["O", "9b", 0.0456, 0.851, 0.1655], ["O", "9b", 0.0772, 0.8702, 0.0534], ["O", "9b", 0.0866, 0.8262, 0.7698], ["O", "9b", 0.149, 0.4656, 0.9306], ["O", "9b", 0.1746, 0.4441, 0.3268], ["O", "9b", 0.1642, 0.6868, 0.1142], ["O", "9b", 0.1824, 0.4525, 0.6195]], "relaxed_in": "r²SCAN", "starting_structure": "a calculated one from the Alexandria database"}, "ground_state": {"method": "r²SCAN", "program": "dft", "energy_above_hull_meV_per_atom": 0, "magnetic_order": "none"}, "notes_on_the_results": {"on_the_method": {"known_error": "We have no test on bands as narrow as its electrons' and holes', whose masses depend strongly on the functional, and whose real carriers often hop as small polarons."}}, "run_times": {"this_property": ["r²SCAN single point with band energies, 5 runs (34 atoms, 25 k-points): from 11 s (bands at 6 k-points) to 2.4 min (bands at 320 k-points) on 16 vCPUs (AMD EPYC), summing to 6.8 min.", "BoltzTraP2, band interpolation and Boltzmann transport (34 atoms, 7 bands, 177 irreducible k-points): 8 s on 4 vCPUs (AMD EPYC).", "Together these used 1.8 vCPU-hours."]}}